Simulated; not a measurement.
{"property": "hyperfine couplings of a paramagnetic defect, as ESR and ENDOR would see them", "host": "β-Si₃N₄", "formula": "Si3N4", "defect": "C on a site of N next to Mg on a site of Si", "symbol": "C_N–Mg_Si", "charge": 0, "spin_S": "1/2", "lies_on": "site 1 of N's 2 kinds (3 Si at a mean 1.73 Å in the crystal)", "method": "Every coupling is calculated by DFT, and not measured, in the plane-wave PAW program VASP 6.6.1 (a patched build), with the tensors as in Szász, Hornos, Marsman and Gali (Phys. Rev. B 88, 075202). Each is under its method's name: the screened hybrid HSE06; DD-PBE0, an unscreened hybrid with a share of 1/ε∞ = 0.248 of exact exchange (with ε∞ from r²SCAN in our DFT code); the meta-GGA r²SCAN; or the GGA PBEsol. With less exact exchange a trapped carrier tends to spread further. The cell has 168 sites, on r²SCAN's lattice from our DFT code, with the Γ point alone, a cutoff of 405 eV and the PAW files C, Mg_pv, N and Si_GW. The starting structure and the spin came from an earlier search over sites, shapes and spins, in r²SCAN and HSE06 in our DFT code. HSE06 relaxed it at that spin, aiming at forces under 0.05 eV/Å. Each method was then made self-consistent at that one structure and spin, from HSE06's orbitals. The contact term includes VASP's perturbative term for the core's polarisation at C and N, which VASP finds with a GGA's potential in every method. It leaves out the frozen core's polarisation at Mg and Si. The calculation is scalar-relativistic, with no spin–orbit coupling, and so has no g shift and no orbital term. It has no vibrations either. Nuclear spins, moments and abundances are from EasySpin's table, after Stone (IAEA INDC(NDS)-0658 and 0650).", "lab_check": "For nuclei other than transition-metal guests' own, the method passed its check against 73 measured couplings of 45 centres: HSE06's median error in a coupling's size was 7%, with 65 within 30%. DD-PBE0's was 7%, r²SCAN's 10% and PBEsol's 19%. HSE06's median error in 16 measured quadrupole couplings' sizes was 8%, and 58 of 71 centres had the point group of their source's model. Signs weren't checked, and many of the measured values were read from abstracts or from others' tables. Another 8 measured centres have no finished calculation.", "known_error": "In tests in HSE06 on a few centres, the largest coupling of the atom with the most spin changed by up to 7% in a cell twice as large (5 centres, in SiC, AlN, Si₃N₄ and HfO₂), by up to 3% with a higher cutoff and finer grids (9 centres), and by under 1% when relaxed further (10). In the first two of those tests, weaker couplings changed by up to 11% and 6%. All of those were at the Γ point. For five more centres in smaller cells of InGaZnO₄, In₂O₃ and ZnO, three of them at a mean-value point, the higher cutoff and finer grids changed none by over 4%. In narrower gaps the spin reaches further, and the errors are larger: for Se⁺ in Si, in PBEsol, 512 sites on a mesh changed the nearest Si's coupling by about 20%, and a weaker one by over a factor of two. Each PAW file was tested on a few small radicals or free ions, against all-electron X2C in PySCF in the same functional, with the coupling's operator by our own code. Each isotope below has VASP's error in a for the worst test with s-like spin, and for the worst with pure p or d spin, whose a comes from polarisation alone, where there was such a test. Those errors are percentages of the all-electron HSE06 value, and a positive one lies on the side away from zero. With p or d spin, much of r²SCAN's and PBEsol's difference from HSE06 in a is this error in the core's treatment, so b and the atoms' spins compare the functionals more fairly. The field gradients weren't tested in that way. Quadrupole couplings of B, Zn, Ga, Ge and In may be somewhat off. Searching 61 defects again, with three times the random moves, found a lower state at 7 of their 183 stable charges (4%).", "definitions": "Couplings are for H = S·A·I, with the state's whole spin S, and include the sign of the isotope's magnetic moment. The isotropic part a is the contact term. The axial part b is half of the dipolar principal value of largest size, so an axial tensor has a + 2b along its axis and a − b across it. At g = 2, 28.0 MHz splits a line by 1 mT. Vzz is the electric field gradient's principal value of largest size, and η is |Vxx − Vyy|/|Vzz|. In the methods other than HSE06, b and Vzz are from the principal values whose axes lie nearest to HSE06's. An atom's spin is the net spin, in electrons, of all the space that is nearer to it than to any other atom, so a vacancy's is shared among its neighbours. The parts by angular momentum are those within its PAW sphere, which misses much of a diffuse orbital and can take in some of a neighbour's. Places are in Å from the defect's middle. They and the axes are in the Cartesian frame of the primitive cell below. A small v is a vacancy.", "structure_in_HSE06": {"in_words": "One Mg lies on a 4-fold site of Si, with 3 N at 1.90 to 1.92 Å and 1 C at 2.27 Å. One C lies 0.87 Å from a 3-fold site of N, with 1 N at 1.53 Å, 2 Si at 1.91 Å and 1 Mg at 2.27 Å. Those two atoms are 2.27 Å apart.", "atoms_as_element_x_y_z_spin": ["Mg -0.16 -1.03 -0.44 0.05", "C 0.16 1.03 0.44 0.68", "N 0.15 0.88 1.96 0.03", "N -1.05 -1.43 -2.07 0.00", "Si 1.85 1.52 -0.29 0.00", "Si -1.38 1.89 -0.30 0.01", "N -1.04 -1.47 1.21 0.02", "N 1.66 -1.62 -0.40 0.03"]}, "spin_on_all_atoms_by_element": {"HSE06": {"C": 0.68, "Mg": 0.05, "N": 0.21, "Si": 0.05}, "DD-PBE0": {"C": 0.68, "Mg": 0.05, "N": 0.21, "Si": 0.05}, "r²SCAN": {"C": 0.67, "Mg": 0.05, "N": 0.23, "Si": 0.05}, "PBEsol": {"C": 0.59, "Mg": 0.05, "N": 0.29, "Si": 0.07}}, "isotopes": {"¹³C": {"I": "1/2", "γ/2π_MHz/T": 10.708, "natural_abundance_percent": 1.07, "tests_on_radicals": {"with s-like spin": {"all_electron_a_in_HSE06_MHz": 288, "VASP's_error_percent": {"HSE06": 1, "r²SCAN": 9, "PBEsol": 5}}, "with pure p spin": {"all_electron_a_in_HSE06_MHz": 83.2, "VASP's_error_percent": {"HSE06": 5, "r²SCAN": 40, "PBEsol": 19}}, "VASP's_error_in_b_in_HSE06_percent": 3}}, "²⁵Mg": {"I": "5/2", "γ/2π_MHz/T": -2.608, "Q_barn": 0.199, "natural_abundance_percent": 10.0, "tests_on_radicals": {"with s-like spin": {"all_electron_a_in_HSE06_MHz": -177, "VASP's_error_percent": {"HSE06": 0, "r²SCAN": -6, "PBEsol": 0}}, "VASP's_error_in_b_in_HSE06_percent": 1}}, "²⁹Si": {"I": "1/2", "γ/2π_MHz/T": -8.465, "natural_abundance_percent": 4.6832, "tests_on_radicals": {"with s-like spin": {"all_electron_a_in_HSE06_MHz": -416, "VASP's_error_percent": {"HSE06": 1, "r²SCAN": -5, "PBEsol": 2}}, "with pure p spin": {"all_electron_a_in_HSE06_MHz": -145, "VASP's_error_percent": {"HSE06": 3, "r²SCAN": -15, "PBEsol": 8}}, "VASP's_error_in_b_in_HSE06_percent": -1}}, "¹⁴N": {"I": "1", "γ/2π_MHz/T": 3.078, "Q_barn": 0.02044, "natural_abundance_percent": 99.632, "tests_on_radicals": {"with s-like spin": {"all_electron_a_in_HSE06_MHz": 127, "VASP's_error_percent": {"HSE06": 2, "r²SCAN": 13, "PBEsol": 5}}, "with pure p spin": {"all_electron_a_in_HSE06_MHz": 26.2, "VASP's_error_percent": {"HSE06": 6, "r²SCAN": 67, "PBEsol": 22}}, "VASP's_error_in_b_in_HSE06_percent": 3}}}, "about_the_shells": "No symmetry was imposed on the runs. The approximate point group has those of the crystal's operations that keep the nearby atoms within 0.07 Å (0.2 Å in a flexible network, if its bonds match), and the main spins and their couplings within 15%, in HSE06 or on a mesh if one was run. Spins and tensors are averaged over it, since the supercell and its k-point often have less symmetry than the defect. Where they split like nuclei by more than that, the group found is too low. A shell is the nuclei of one element that lie about as far from the defect's middle and whose principal values match within about 5% of the largest, by symmetry or by chance. Its values are their mean, and its place, neighbours and axis are those of one of them. Only the defect's own atoms, those with the most spin and the most strongly coupled are given, and none that lies nearly as close to the defect's image in the next cell. The values are for one frozen structure, whose spin can be gathered on fewer atoms than ESR finds. A real centre that hops or tunnels between like distortions shows their average, and one on another of the host's sites may differ.", "approximate_point_group": "C1", "shells": [{"nucleus": "¹³C", "count": 1, "role": "the defect's own and the one with the most spin in HSE06", "place_Å": "0.16 1.03 0.44", "neighbours": "1 N at 1.53 Å, 2 Si at 1.91 Å and 1 Mg at 2.27 Å", "spin_on_each_atom": {"HSE06": 0.678, "DD-PBE0": 0.679, "r²SCAN": 0.668, "PBEsol": 0.589}, "spin_in_its_sphere_in_HSE06": {"s": 0.026, "p": 0.37}, "isotropic_a_MHz": {"HSE06": 91.7, "DD-PBE0": 91.2, "r²SCAN": 146, "PBEsol": 62.4}, "core's_part_of_a_in_HSE06_MHz": -78.1, "axial_b_MHz": {"HSE06": 67.6, "DD-PBE0": 67.7, "r²SCAN": 69.1, "PBEsol": 58.8}, "principal_values_in_HSE06_MHz": [227, 25.5, 22.6], "axis_of_b_in_HSE06": "0.08 0.99 0.15"}, {"nucleus": "²⁵Mg", "count": 1, "role": "the defect's own", "place_Å": "-0.16 -1.03 -0.44", "from_the_nearest_atom_with_the_most_spin_Å": 2.27, "neighbours": "3 N at 1.90 to 1.92 Å and 1 C at 2.27 Å", "spin_on_each_atom": {"HSE06": 0.054, "DD-PBE0": 0.054, "r²SCAN": 0.051, "PBEsol": 0.049}, "spin_in_its_sphere_in_HSE06": {"s": 0.002, "p": 0.01, "d": 0.006}, "isotropic_a_MHz": {"HSE06": -5.01, "DD-PBE0": -5.02, "r²SCAN": -4.6, "PBEsol": -4.9}, "axial_b_MHz": {"HSE06": -2.26, "DD-PBE0": -2.25, "r²SCAN": -2.26, "PBEsol": -1.94}, "principal_values_in_HSE06_MHz": [-9.52, -2.79, -2.72], "axis_of_b_in_HSE06": "0.15 0.96 0.24", "quadrupole_coupling_eQVzz/h_MHz": {"HSE06": 23.9, "DD-PBE0": 23.9, "r²SCAN": 23.7, "PBEsol": 21.8}, "η_in_HSE06": 0.31}, {"nucleus": "²⁹Si", "count": 1, "place_Å": "-0.10 -1.03 2.46", "from_the_nearest_atom_with_the_most_spin_Å": 2.9, "neighbours": "4 N at 1.63 to 1.99 Å", "spin_on_each_atom": {"HSE06": 0.02, "DD-PBE0": 0.02, "r²SCAN": 0.021, "PBEsol": 0.022}, "spin_in_its_sphere_in_HSE06": {"s": 0.004, "p": 0.011, "d": 0.001}, "isotropic_a_MHz": {"HSE06": -30.6, "DD-PBE0": -30.8, "r²SCAN": -34.7, "PBEsol": -32.0}, "axial_b_MHz": {"HSE06": -4.05, "DD-PBE0": -4.06, "r²SCAN": -4.12, "PBEsol": -4.19}, "principal_values_in_HSE06_MHz": [-38.7, -27.0, -26.1], "axis_of_b_in_HSE06": "0.11 0.98 -0.14"}, {"nucleus": "²⁹Si", "count": 1, "place_Å": "1.85 1.52 -0.29", "from_the_nearest_atom_with_the_most_spin_Å": 1.91, "neighbours": "3 N at 1.71 to 1.73 Å and 1 C at 1.91 Å", "spin_on_each_atom": {"HSE06": 0.002, "DD-PBE0": 0.002, "r²SCAN": -0.001, "PBEsol": 0.005}, "spin_in_its_sphere_in_HSE06": {"s": -0.003, "p": -0.005, "d": 0.005}, "isotropic_a_MHz": {"HSE06": 30.3, "DD-PBE0": 30.2, "r²SCAN": 30.9, "PBEsol": 24.2}, "axial_b_MHz": {"HSE06": -1.95, "DD-PBE0": -1.95, "r²SCAN": -1.9, "PBEsol": -1.72}, "principal_values_in_HSE06_MHz": [33.8, 30.7, 26.4], "axis_of_b_in_HSE06": "-0.59 0.31 0.74"}, {"nucleus": "²⁹Si", "count": 1, "place_Å": "-1.35 1.90 2.47", "from_the_nearest_atom_with_the_most_spin_Å": 2.68, "neighbours": "4 N at 1.71 to 1.89 Å", "spin_on_each_atom": {"HSE06": 0.01, "DD-PBE0": 0.01, "r²SCAN": 0.01, "PBEsol": 0.011}, "spin_in_its_sphere_in_HSE06": {"s": 0.002, "p": 0.005, "d": 0.001}, "isotropic_a_MHz": {"HSE06": -18.2, "DD-PBE0": -18.3, "r²SCAN": -18.9, "PBEsol": -18.7}, "axial_b_MHz": {"HSE06": -2.08, "DD-PBE0": -2.09, "r²SCAN": -2.11, "PBEsol": -2.13}, "principal_values_in_HSE06_MHz": [-22.4, -16.3, -16.0], "axis_of_b_in_HSE06": "0.89 -0.28 -0.35"}, {"nucleus": "²⁹Si", "count": 1, "place_Å": "-1.38 1.89 -0.30", "from_the_nearest_atom_with_the_most_spin_Å": 1.91, "neighbours": "3 N at 1.71 to 1.73 Å and 1 C at 1.91 Å", "spin_on_each_atom": {"HSE06": 0.006, "DD-PBE0": 0.006, "r²SCAN": 0.003, "PBEsol": 0.008}, "spin_in_its_sphere_in_HSE06": {"s": -0.002, "p": -0.002, "d": 0.005}, "isotropic_a_MHz": {"HSE06": 16.2, "DD-PBE0": 16.1, "r²SCAN": 17.4, "PBEsol": 10.9}, "axial_b_MHz": {"HSE06": -2.07, "DD-PBE0": -2.08, "r²SCAN": -1.89, "PBEsol": -1.92}, "principal_values_in_HSE06_MHz": [19.3, 17.2, 12.0], "axis_of_b_in_HSE06": "0.98 0.02 0.22"}, {"nucleus": "¹⁴N", "count": 1, "place_Å": "1.59 3.23 -0.39", "from_the_nearest_atom_with_the_most_spin_Å": 2.75, "neighbours": "3 Si at 1.73 to 1.74 Å", "spin_on_each_atom": {"HSE06": 0.052, "DD-PBE0": 0.052, "r²SCAN": 0.056, "PBEsol": 0.063}, "spin_in_its_sphere_in_HSE06": {"s": 0.004, "p": 0.036}, "isotropic_a_MHz": {"HSE06": 9.98, "DD-PBE0": 9.96, "r²SCAN": 10.9, "PBEsol": 8.64}, "core's_part_of_a_in_HSE06_MHz": -2.67, "axial_b_MHz": {"HSE06": 2.93, "DD-PBE0": 2.92, "r²SCAN": 3.16, "PBEsol": 3.24}, "principal_values_in_HSE06_MHz": [15.9, 7.09, 7.01], "axis_of_b_in_HSE06": "0.79 0.57 -0.22", "quadrupole_coupling_eQVzz/h_MHz": {"HSE06": -2.15, "DD-PBE0": -2.15, "r²SCAN": -2.05, "PBEsol": -1.92}, "η_in_HSE06": 0.11}, {"nucleus": "¹⁴N", "count": 1, "place_Å": "-1.48 2.90 1.09", "from_the_nearest_atom_with_the_most_spin_Å": 2.56, "neighbours": "3 Si at 1.71 to 1.72 Å", "spin_on_each_atom": {"HSE06": 0.043, "DD-PBE0": 0.043, "r²SCAN": 0.046, "PBEsol": 0.052}, "spin_in_its_sphere_in_HSE06": {"s": 0.002, "p": 0.03}, "isotropic_a_MHz": {"HSE06": 3.62, "DD-PBE0": 3.6, "r²SCAN": 4.49, "PBEsol": 2.22}, "core's_part_of_a_in_HSE06_MHz": -2.36, "axial_b_MHz": {"HSE06": 2.57, "DD-PBE0": 2.56, "r²SCAN": 2.82, "PBEsol": 2.88}, "principal_values_in_HSE06_MHz": [8.77, 1.1, 1.0], "axis_of_b_in_HSE06": "0.83 -0.35 -0.43", "quadrupole_coupling_eQVzz/h_MHz": {"HSE06": -1.9, "DD-PBE0": -1.91, "r²SCAN": -1.8, "PBEsol": -1.68}, "η_in_HSE06": 0.14}], "agreement_between_methods": {"about": "Each is against HSE06. The overlap is 1 − Σ|s − s′|/Σ(|s| + |s′|) over all atoms, and is 1 where their spins are the same. The counts and the mean are over the shells above that have a principal value of 5 MHz or more in HSE06, and the mean is of the changes' sizes, in the principal value whose axis lies nearest to that of HSE06's largest. DD-PBE0 has nearly HSE06's share of exact exchange in this host, so their agreement is little test.", "DD-PBE0": {"overlap_of_the_atoms'_spins": 1.0, "shells_with_the_same_sign_of_a": "8 of 8", "same_strongest_shell": true, "mean_change_in_the_largest_principal_value_percent": 0}, "r²SCAN": {"overlap_of_the_atoms'_spins": 0.98, "shells_with_the_same_sign_of_a": "8 of 8", "same_strongest_shell": true, "mean_change_in_the_largest_principal_value_percent": 9}, "PBEsol": {"overlap_of_the_atoms'_spins": 0.91, "shells_with_the_same_sign_of_a": "8 of 8", "same_strongest_shell": true, "mean_change_in_the_largest_principal_value_percent": 12}}, "host_crystal": {"space_group": "P6_3/m", "primitive_cell_Å": ["0.0000 0.0000 -2.9061", "3.8027 -6.5865 0.0000", "-7.6055 0.0000 0.0000"], "supercell_matrix": [[0, 2, 1], [0, 1, -1], [-4, -1, 0]], "nearest_image_Å": 13.2}, "run_times": ["a rough start in PBEsol or PBEsol+U, an HSE06 relaxation, and the couplings in HSE06 and then in the three other methods, in VASP (168 atoms): 3,814 s on 16 vCPUs (Intel Xeon)."]}